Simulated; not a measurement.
{"material": "I4/m Ti₄O₅(001) on Pm-3n V₃Ge(100)", "family": "joints between two conductors", "design": {"substrate": "V3Ge", "film": "Ti4O5", "fit": 1}, "method": "One abrupt interface between two stoichiometric slabs in vacuum, at 0 K, with the film strained to the substrate. Indices are on the axes of each space group's standard setting. Each crystal was relaxed beforehand in r²SCAN+rVV10 in VASP. The learned potential PET-MAD ranked its faces and endings, and with D3 chose the arrangement, and but for magnetic metals and some other magnets set the film's thinning and inner displacements and each slab's far face, which DFT holds as they are. r²SCAN+rVV10 in our DFT code (PAW, 480 eV, dipole correction) relaxed up to 6 Å on each side of the interface, and the same atoms of each slab alone, for up to three pairs of endings. The values are those of the pair with the highest work of separation less the cost of its two cuts, which is the potential's less what the bare slabs gain in DFT.", "check_against_measurements": {"summary": "The works were compared with published values for 30 pairs. The 6 pairs of solid elements, whose values rest on estimated surface energies, were 0.27 J/m² off (root mean square), but the 24 of a metal on a carbide, nitride or boride, mostly measured as liquid drops and then raised by 28% (the median by which the solid metals' calculated surface energies exceed their liquids' measured surface tensions), were 1.3 J/m² too high on average, and their differences hardly beat predicting none (1.15 against 1.26 J/m²). The work functions of 41 faces, nearly all of elements, were 0.31 eV off, and 0.11 eV too low on average. Works between other compounds, and the distance, are unchecked. About a fifth of the library was added after this comparison: most of its magnets, ordered alloys and semimetals, every crystal of over 24 atoms, and those with Pr, Nd or a noble gas.", "properties": {"work of separation": {"bar": "missed, with an error in a change of 1.18 J/m², against a bar of 0.45 and 1.44 for predicting no change", "least_change_taken_as_resolved": "1.45 J/m²"}, "contact potential": {"bar": "missed, with an error in a change of 0.41 eV, against a bar of 0.30 and 0.82 for predicting no change", "least_change_taken_as_resolved": "0.45 eV"}}}, "warnings": ["V₃Ge is taken to have no magnetic order, and so has no spin here, whether or not r²SCAN would give it a moment.", "Nothing tests how far the two crystals would react in time, or whether this interface could be grown. Other faces, endings or oxygen contents can give very different values."], "substrate": {"formula": "V3Ge", "space_group": "Pm-3n", "lattice_lengths_A": [4.73, 4.73, 4.73], "face": "(100)", "cells_in_the_ending": 1, "outer_planes_before_relaxing": "V, V₂Ge at 1.2 Å, V at 2.4 Å", "on_the_relaxed_bare_face": "each element's outermost atom lies at a depth of 0.0 Å for V and 1.0 Å for Ge", "bare_work_function_eV": 3.72}, "film": {"formula": "Ti4O5", "space_group": "I4/m", "lattice_lengths_A": [6.59, 6.59, 4.143], "face": "(001)", "cells_in_the_ending": 1, "outer_planes_before_relaxing": "Ti₄O₅, Ti₄O₅ at 2.1 Å", "on_the_relaxed_bare_face": "each element's outermost atom lies at a depth of 0.0 Å for O and 0.3 Å for Ti", "note": "The lattice lengths are the unstrained crystal's, and the bare levels the strained film's.", "bare_work_function_eV": 2.12}, "fit": "1 cell of Ti₄O₅(001) on 2 of V₃Ge(100), with [010] along [011], in 44.7 Å² and 94 atoms; the film is strained by +1.5% and +1.5% in the plane and −0.5% along its normal", "values": {"work_of_separation_J_per_m2": 3.08, "shortest_distance_across_A": 1.97, "contact_potential_eV": -1.6}, "standard_errors": {}, "definitions": {"work_of_separation_J_per_m2": "The energy to part the interface into two relaxed slabs, with the film still strained.", "shortest_distance_across_A": "The shortest distance between an atom of the substrate and one of the film.", "contact_potential_eV": "The film's work function less the substrate's, on the bare faces that join."}, "search": ["the learned potential PET-MAD, with D3's dispersion, relaxed 32 placings of 2 pairs of endings, and has a work of separation of 3.06 J/m² for this one", "V₃Ge ends, before relaxing and in one cell of its face, in V, V₂Ge at 1.2 Å, V at 2.4 Å", "Ti₄O₅ ends, before relaxing and in one cell of its face, in Ti₄O₅, Ti₄O₅ at 2.1 Å"], "other_endings": ["in the same DFT with V₃Ge ending in V₂Ge, V at 1.2 Å, V₂Ge at 2.4 Å, which ranks 0.42 J/m² behind: contact potential −2.15 eV and work of separation 2.65 J/m², with a bare work function of 4.26 eV for V₃Ge and O–V nearest across (its joined cell's furthest atom, of Ti, moved 0.58 Å)"], "bonding": "shortest distance across 1.97 Å (O–V, the film's atom first); contacts within 1.17 times their covalent radii and 0.7 Å of both atoms' shortest: O–V 8.9 per nm² at 1.97–2.28 Å, Ti–V 20.1 per nm² at 2.64–3.31 Å, Ti–Ge 4.5 per nm² at 2.67–2.76 Å", "structure": {"cell_A": [[4.73, 4.73, 0.0], [-4.73, 4.73, 0.0], [0.0, 0.0, 35.84]], "symbols": "V V Ge V V V Ge V V V Ge V V V Ge V V V Ge V V V Ge V V V Ge V V V Ge V V V Ge V V V Ge V Ti Ti Ti Ti O O O O O Ti Ti Ti Ti O O O O O Ti Ti Ti Ti O O O O O Ti Ti Ti Ti O O O O O Ti Ti Ti Ti O O O O O Ti Ti Ti Ti O O O O O", "substrate_atoms": 40, "positions_from_the_learned_potential_A": [[-3.7, 4.73, 6.76], [-1.04, 4.73, 6.76], [2.36, 2.37, 6.69], [-0.0, 2.37, 7.73], [-2.37, 5.91, 9.02], [2.36, 3.55, 9.02], [4.73, 4.73, 9.09], [0.0, 2.37, 10.17], [-3.55, 4.73, 11.37], [-1.18, 4.73, 11.37], [2.36, 2.36, 11.37], [-0.0, 2.36, 12.55], [-2.36, 5.92, 13.73], [2.38, 3.54, 13.71], [0.02, 9.41, 13.69], [0.01, 2.33, 14.78], [-3.67, 4.66, 16.62], [-1.19, 4.72, 16.06], [-2.32, 7.08, 16.09], [0.03, 2.53, 17.0], [1.03, 4.73, 6.76], [3.69, 4.73, 6.76], [2.36, 7.1, 6.69], [-0.0, 7.1, 7.73], [2.36, 5.91, 9.02], [-2.37, 3.55, 9.02], [-0.0, 4.73, 9.09], [0.0, 7.09, 10.17], [1.18, 4.73, 11.37], [3.55, 4.73, 11.37], [2.36, 7.09, 11.37], [-0.0, 7.09, 12.57], [2.37, 5.9, 13.71], [-2.36, 3.55, 13.76], [-0.01, 4.76, 13.71], [0.02, 7.1, 15.06], [1.2, 4.75, 15.99], [3.61, 4.76, 15.96], [-2.36, 2.37, 16.08], [0.14, 6.72, 17.47], [2.09, 6.53, 28.88], [2.75, 3.51, 28.89], [-0.78, 5.5, 28.91], [-3.82, 4.5, 28.91], [0.05, 7.38, 29.13], [3.81, 5.35, 29.14], [1.04, 4.67, 29.14], [-1.9, 3.74, 29.15], [-2.69, 6.3, 29.11], [-2.79, 6.62, 27.04], [-1.85, 3.42, 27.08], [3.82, 5.63, 27.07], [1.01, 4.4, 27.05], [0.05, 2.65, 26.99], [-0.94, 5.41, 26.99], [-3.69, 4.63, 26.99], [3.01, 3.68, 26.93], [1.84, 6.35, 26.9], [1.92, 6.6, 24.88], [2.87, 3.44, 24.94], [-0.87, 5.6, 24.94], [-3.78, 4.41, 24.92], [0.03, 7.38, 24.91], [3.75, 5.4, 24.95], [1.04, 4.63, 24.93], [-1.81, 3.69, 24.99], [-2.84, 6.33, 24.94], [-2.81, 6.6, 22.86], [-1.93, 3.42, 22.9], [3.8, 5.65, 22.88], [0.93, 4.35, 22.9], [-0.0, 2.64, 22.88], [-0.99, 5.37, 22.92], [-3.74, 4.64, 22.88], [2.94, 3.71, 22.96], [1.79, 6.31, 22.91], [1.88, 6.56, 20.93], [2.8, 3.44, 20.97], [-0.9, 5.6, 20.91], [-3.88, 4.44, 20.84], [-0.02, 7.38, 20.88], [3.68, 5.38, 20.83], [0.98, 4.63, 20.87], [-1.93, 3.7, 20.79], [-2.86, 6.31, 20.79], [-2.81, 6.45, 18.67], [-1.95, 3.48, 18.62], [3.73, 5.44, 18.64], [0.88, 4.45, 18.68], [-0.04, 2.57, 18.94], [-0.93, 5.47, 18.89], [-3.76, 4.56, 18.74], [2.71, 3.6, 19.0], [1.81, 6.38, 18.9]], "relaxed_positions_A": [[-3.7, 4.73, 6.76], [-1.04, 4.73, 6.76], [2.36, 2.37, 6.69], [-0.0, 2.37, 7.73], [-2.37, 5.91, 9.02], [2.36, 3.55, 9.02], [4.73, 4.73, 9.09], [0.0, 2.37, 10.17], [-3.55, 4.73, 11.37], [-1.18, 4.73, 11.37], [2.36, 2.36, 11.37], [-0.0, 2.35, 12.56], [-2.33, 5.91, 13.74], [2.39, 3.53, 13.73], [0.03, 9.42, 13.7], [0.0, 2.34, 14.83], [-3.65, 4.65, 16.66], [-1.19, 4.72, 16.06], [-2.33, 7.06, 16.08], [0.02, 2.51, 16.98], [1.03, 4.73, 6.76], [3.69, 4.73, 6.76], [2.36, 7.1, 6.69], [-0.0, 7.1, 7.73], [2.36, 5.91, 9.02], [-2.37, 3.55, 9.02], [-0.0, 4.73, 9.09], [0.0, 7.09, 10.17], [1.18, 4.73, 11.37], [3.55, 4.73, 11.37], [2.36, 7.09, 11.37], [-0.02, 7.09, 12.57], [2.37, 5.91, 13.72], [-2.35, 3.54, 13.78], [0.0, 4.75, 13.7], [0.03, 7.08, 15.08], [1.24, 4.72, 16.0], [3.6, 4.75, 15.97], [-2.37, 2.36, 16.09], [0.08, 6.76, 17.5], [2.04, 6.51, 28.92], [2.69, 3.49, 28.93], [-0.84, 5.47, 28.95], [-3.88, 4.48, 28.94], [0.0, 7.36, 29.17], [3.75, 5.33, 29.17], [0.99, 4.64, 29.17], [-1.96, 3.72, 29.19], [-2.75, 6.28, 29.15], [-2.84, 6.59, 27.08], [-1.9, 3.4, 27.12], [3.77, 5.61, 27.11], [0.96, 4.38, 27.09], [-0.01, 2.63, 27.03], [-0.99, 5.38, 27.03], [-3.75, 4.61, 27.03], [2.96, 3.66, 26.97], [1.79, 6.33, 26.94], [1.86, 6.57, 24.92], [2.82, 3.42, 24.98], [-0.92, 5.57, 24.98], [-3.84, 4.39, 24.96], [-0.03, 7.35, 24.95], [3.7, 5.38, 24.99], [0.99, 4.6, 24.97], [-1.86, 3.67, 25.03], [-2.9, 6.31, 24.98], [-2.89, 6.54, 22.89], [-1.9, 3.43, 22.92], [3.86, 5.54, 22.89], [0.79, 4.41, 22.9], [-0.03, 2.61, 22.89], [-1.06, 5.42, 22.98], [-3.73, 4.56, 22.93], [2.81, 3.68, 22.99], [1.85, 6.3, 22.94], [1.85, 6.51, 20.94], [2.83, 3.42, 20.98], [-0.84, 5.48, 20.96], [-3.92, 4.48, 20.9], [-0.02, 7.35, 20.94], [3.65, 5.38, 20.83], [1.03, 4.57, 20.86], [-1.97, 3.67, 20.81], [-2.8, 6.28, 20.82], [-2.78, 6.41, 18.63], [-1.93, 3.47, 18.58], [3.73, 5.38, 18.6], [0.91, 4.44, 18.6], [-0.03, 2.53, 18.95], [-0.9, 5.45, 18.92], [-3.76, 4.55, 18.82], [2.75, 3.57, 19.02], [1.82, 6.37, 18.93]], "largest_force_eV_per_A": 0.063}, "run_times": ["structure search with the learned potential PET-MAD and D3 (94 atoms): 274 s on 16 vCPUs (AMD EPYC).", "r²SCAN+rVV10 relaxation of a slab in our DFT code, 5 runs (40 to 94 atoms): 135 to 889 s each on 16 vCPUs (AMD EPYC).", "r²SCAN+rVV10 single point of a slab in our DFT code, 5 runs (40 to 94 atoms): 43 to 234 s each on 16 vCPUs (AMD EPYC, Intel Xeon)."]}